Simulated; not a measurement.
{"formula": "SrCuAu4In2", "space_group": "R-3m", "property": "orbital make-up of the electronic states", "method": {"name": "r²SCAN, with Löwdin's projections of the states", "program": "our DFT code", "known_error": "In our tests on 61 crystals, our DFT code and VASP agreed within 0.05 eV on a centre and 1 point on a share nine times in ten, but another choice of orbitals often changes a share by 10 to 60% of itself, and typically moves a centre by 0.1 eV, or by 0.3 for an early metal's d and 0.7 for a metal's p."}, "notes": ["Our DFT code projects the states on free atoms' orbitals, made orthogonal by Löwdin's method, and our own script averages over energy, so counts and shares are approximate.", "A shell's centre is the mean energy of the middle 80% of its filled states, over all its element's atoms, and its marks are the means around their 10% and 90% points. Its count includes its share of the bonds, so a formally empty shell has one too.", "Energies are from the Fermi level, and states are counted down to −12 eV, or −17 for In 5s and In 5p. A shell may have gaps between its marks, so its centre is a mean and needn't be a level. Weight in a distant band can pull a mark far out, and the centre too.", "Densities of states are of both spins, and are converged to about 5%, except beside narrow peaks and in dips. Those at the Fermi level are averaged over about 0.1 eV, so beside a steep edge they take in its tail.", "The rest of the states lies in shells that aren't named, such as most elements' outer s, or in no orbital, as between the atoms. Most metals' empty p shells aren't projected on, so their neighbours' counts and shares take in part of that weight.", "The empty d shell of Sr is projected on for the shares, and not for the counts.", "The d shell of Sr is wide enough to take in part of the neighbours' states, so its weight at the Fermi level can be too high.", "These states are calculated without spin–orbit coupling, which would split Au 5d and In 5p."], "structure": {"cell": {"a": 4.575, "c": 28.304}, "sites": [["Sr", "3a", 0, 0, 0], ["Cu", "3b", 0, 0, 0.5], ["Au", "6c", 0, 0, 0.14], ["Au", "6c", 0, 0, 0.4029], ["In", "6c", 0, 0, 0.2401]], "relaxed_in": "r²SCAN", "starting_structure": "a calculated one from the Alexandria database"}, "values": {"filled_shells": {"Cu 3d": {"electrons_per_atom": 9.8, "centre_eV": -2.38, "lower_mark_eV": -4.1, "upper_mark_eV": -1.7}, "Au 5d": {"electrons_per_atom": 9.7, "centre_eV": -4.73, "lower_mark_eV": -5.9, "upper_mark_eV": -3.3}, "In 5s": {"electrons_per_atom": 1.4, "centre_eV": -5.79, "lower_mark_eV": -8.5, "upper_mark_eV": -1.1}, "In 5p": {"electrons_per_atom": 2.5, "centre_eV": -3.33, "lower_mark_eV": -6.6, "upper_mark_eV": -0.4}}, "states_at_the_fermi_level_per_eV_per_atom": 0.34, "mean_states_per_eV_per_atom_in_ranges_from_the_fermi_level": {"−1.5 to 0 eV": 0.37, "−0.3 to 0 eV": 0.36, "0 to 0.3 eV": 0.34, "0 to 1.5 eV": 0.31}, "shares_at_the_fermi_level_percent": {"In 5p": 37, "Sr 4d": 15, "Au 5d": 12, "In 5s": 8, "Cu 3d": 3, "the rest": 25}, "states_at_the_fermi_level_per_eV_per_atom_of_its_element": {"Sr 4d": 0.4, "Cu 3d": 0.092, "Au 5d": 0.079, "In 5s": 0.11, "In 5p": 0.5}}, "ground_state": {"method": "r²SCAN", "program": "our DFT code", "energy_above_hull_meV_per_atom": 81, "magnetic_order": "none"}, "notes_on_the_results": {"notes": ["Within 1.5 eV of the Fermi level the density of states, per eV and atom and averaged over about 0.1 eV, is highest (0.46) at the lower end of that range. Within 1.5 eV of the Fermi level it is lowest (0.26) at +0.95 eV."]}, "run_times": {"this_property": ["Our DFT code, r²SCAN single point with density of states, 2 runs (8 atoms, 9×9×9 k-mesh, 17×17×17 k-mesh for the density of states): 32 to 55 s each on 16 vCPUs.", "Of these, the runs added for the analysis of the shells (methods run: r²SCAN) used 15 vCPU-minutes.", "Of these, the runs added for the analysis of the Fermi level (methods run: r²SCAN) used 8.5 vCPU-minutes.", "A calculation may also rest on runs that weren't added for it."]}}